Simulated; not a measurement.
{"formula": "Nb4RuPt3", "space_group": "Pmmm", "property": "plasma frequency and Fermi velocity", "method": {"name": "r²SCAN", "program": "The DFT code and BoltzTraP2 26.3.1", "known_error": "In our tests on 28 metals, its plasma frequencies missed the measured ones by 13% in the median and were mostly too high, most of all in the magnets Fe and FeSn, at 1.7 and 2.6 times the measured."}, "notes": ["BoltzTraP2 interpolated the bands from 1836 irreducible k-points. The sums over the Fermi surface are at 300 K, without spin–orbit coupling. The plasma frequency is Drude's, unscreened. All electrons are taken to have one mean free path λ, which isn't calculated. Correlations that make electrons heavier are left out."], "structure": {"cell": {"a": 4.012, "b": 4.001, "c": 7.988}, "sites": [["Nb", "1a", 0, 0, 0], ["Nb", "1c", 0, 0, 0.5], ["Nb", "2s", 0.5, 0, 0.2445], ["Ru", "1f", 0.5, 0.5, 0], ["Pt", "1h", 0.5, 0.5, 0.5], ["Pt", "2r", 0, 0.5, 0.2524]], "relaxed_in": "r²SCAN", "starting_structure": "a calculated one from the Alexandria database"}, "values": {"plasma_frequency_eV": 6.35, "rms_fermi_velocity_1e5_m_per_s": 5.85, "resistivity_times_mean_free_path_1e-16_ohm_m2": 7.62, "lowest_plasma_frequency_eV": 5.7, "highest_plasma_frequency_eV": 6.72, "resistivity_times_mean_free_path_along_best_axis_1e-16_ohm_m2": 6.96, "resistivity_times_mean_free_path_along_worst_axis_1e-16_ohm_m2": 8.82}, "ground_state": {"method": "r²SCAN", "program": "dft", "energy_above_hull_meV_per_atom": 13, "magnetic_order": "none"}, "notes_on_the_results": {"notes": ["The plasma frequency is 6.72 eV along b, 6.57 along a and 5.70 along c, with a root mean square of 6.35. On their own k-mesh, these sums have 0.72 states per eV and atom at the Fermi level.", "The resistivity times λ is 6.96 × 10⁻¹⁶ Ω m² along a, 7.32 along b and 8.82 along c, with a harmonic mean of 7.62."]}, "run_times": {"this_property": ["r²SCAN single point with band energies (8 atoms, 392 k-points, bands at 107 k-points): 21 s on 4 vCPUs (AMD EPYC).", "r²SCAN single point with band energies, 7 runs (8 atoms, 392 k-points): from 8 s (bands at 272 k-points) to 15 s (bands at 918 k-points) on 16 vCPUs (AMD EPYC), summing to 91 s.", "BoltzTraP2, band interpolation and Boltzmann transport, 4 runs (8 atoms, 9 bands): from 6 s (107 irreducible k-points) to 26 s (1,836 irreducible k-points) on 4 vCPUs (AMD EPYC), summing to 53 s.", "Together these used 29 vCPU-minutes."]}}